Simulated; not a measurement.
{"material": "amorphous SiO₂/largely crystalline HfO₂ with an oxide layer of 75% Lu and 25% Ge", "family": "dipole layers between amorphous silica and largely crystalline hafnia", "design": {"dopant": "Ge", "codopant": "Lu", "share": 75}, "added_cations_1e14_per_cm2": {"Ge": 1.81, "Lu": 5.44}, "method": "Learned potentials made this structure. NEP89 quenched the two films, and PET-MAD relaxed them, and then, with every mass set to 25 u, melted the middle of the stack at 5000 K, held it at 3200 K for 4.5 ps, cooled it to 1400 K in 9 ps and then to 100 K, and relaxed it. r²SCAN at 500 eV (PAW, Γ point, dipole correction) then relaxed it for up to 12 steps, towards 0.12 eV/Å. Atoms tagged 0 stayed where the potentials put them, and those tagged 2 moved as one body. The undoped stacks' and crystalline oxides' values were calculated beforehand in the DFT code, with the same PAW files. A threshold shift is the vacuum step of a blank, which is the same stack with a layer of HfO₂, less this stack's.", "check_against_measurements": "This method missed its check: for six elements, differences between mean shifts were 0.32 V off, where 0.25 was allowed and predicting no change gives 0.44. That supports a large change's direction, and not its size. The other quantities are unchecked. No measured shift was compared for Ge. No measured shift was compared for Lu.", "limits": "There is no silicon channel, gate metal or fixed charge, and the layer was put at the interface by hand. The potentials have no explicit long-range electrostatics. PET-MAD's energies favour large dipoles more than r²SCAN's do, so it probably exaggerates differences between layers. The slab's free faces can set its gap. The melt's height is fixed by an assumed volume for each oxide, which the added thickness mostly repeats.", "note": "This is one small glass. Its step scatters from glass to glass by 0.6 to 1.2 V, depending on the layer, so only the mean of many is a prediction. A state's shares are as the DFT code divides it among the atoms, and another division would give other shares.", "zero_of_the_shifts": "The blank only adds HfO₂ to HfO₂, which should shift nothing, yet its vacuum step lies 0.26 ± 0.05 V from that of the stack with no layer, for an unknown cause. So the zero of these shifts is unsure by about that much, and those from the blank were mostly more negative than the measured ones. This layer's mean shift is negative from the blank and positive from the stack with no layer, so the calculation doesn't show which way it moves a threshold.", "threshold_shift_of_all_cells_V": {"mean": -0.256, "standard_error": 0.082, "cells": 127, "mean_from_the_stack_with_no_layer": 0.015}, "r2SCAN": {"vacuum_step_hafnia_less_silica_eV": -0.735, "slab_gap_eV": 3.891, "highest_filled_state_shares": {"O": 0.96, "Si": 0.0, "Hf": 0.04, "Lu": 0.0, "Ge": 0.0}, "lowest_empty_state_shares": {"O": 0.47, "Si": 0.02, "Hf": 0.38, "Lu": 0.06, "Ge": 0.08}, "threshold_shift_V": -0.292, "largest_force_left_eV_per_angstrom": 0.166, "dopants": {"Ge": {"effective_coordination_number": 3.95, "oxygen_bond_angstrom": 1.755, "share_of_its_oxygens_on_Si": 0.38, "share_of_its_oxygens_on_Hf": 0.5}, "Lu": {"effective_coordination_number": 5.23, "oxygen_bond_angstrom": 2.18, "share_of_its_oxygens_on_Si": 0.33, "share_of_its_oxygens_on_Hf": 0.67}}, "Si_O_Si_bridges": 42, "oxygens_on_one_Si": 11, "O_O_bonds": 0}, "structure_from_the_learned_potentials": {"cell_angstrom": [10.5, 10.5, 29.0], "elements": "O Si O Si O O O O O O Si O Si O O O O Si O Si O O O Si O O Si O O O O Si Si Si O O Si O Si O O O O O O O Si Si Si O Si O Si Si O Si O O O O Si O Si Si O O O O O O Si O O Hf O O O O O O O Hf O O Hf O O Hf Hf Hf Hf O O O O O Hf O O O O O Hf O Hf Hf Hf O Hf O Hf Hf O O O Hf O Hf Hf O O O O Hf O O O O O O Hf O O Hf O O Hf O O Hf Hf O O O Lu O O O Lu Lu O Ge O Ge Lu O O O O Lu O O Lu O O", "tags": "100011000101101101011011100110011111000111001110001001111000010000000100112112122211122211122211212112212121122112112112212212222112221121122211111111111111111111111", "positions_angstrom": [[8.662, 4.749, 12.632], [8.499, 0.38, 6.54], [6.005, 5.307, 8.132], [9.253, 5.872, 7.075], [2.482, 1.772, 13.23], [6.787, 3.526, 10.163], [2.183, 1.842, 8.321], [8.112, 10.235, 7.983], [0.698, 2.908, 6.4], [6.33, 8.988, 9.542], [9.8, 2.844, 7.247], [3.873, 7.645, 12.147], [1.029, 2.121, 9.42], [5.594, 0.103, 7.513], [0.891, 5.938, 12.695], [8.437, 2.314, 11.954], [1.512, 9.627, 7.989], [7.199, 8.592, 10.853], [10.091, 1.973, 8.584], [9.016, 7.17, 9.916], [2.298, 5.992, 10.385], [7.318, 10.379, 5.528], [6.908, 0.97, 9.912], [2.782, 4.432, 10.455], [6.621, 8.929, 12.25], [7.854, 5.862, 6.242], [1.434, 7.113, 6.226], [8.661, 2.868, 14.666], [3.116, 8.654, 9.813], [1.994, 0.681, 5.96], [9.397, 4.352, 7.613], [1.102, 6.643, 11.275], [9.12, 3.266, 13.118], [7.85, 6.122, 12.633], [1.335, 8.207, 11.514], [3.043, 10.164, 12.002], [5.011, 2.874, 6.325], [5.503, 6.865, 6.025], [4.252, 7.87, 6.032], [8.767, 8.717, 10.332], [7.741, 2.473, 19.502], [0.98, 1.142, 10.693], [9.069, 6.907, 8.338], [4.816, 9.271, 5.317], [10.218, 6.36, 10.515], [8.683, 7.274, 13.431], [1.53, 4.535, 13.103], [2.5, 8.381, 8.381], [2.096, 2.129, 6.716], [8.59, 2.023, 6.517], [2.916, 8.642, 11.404], [5.71, 4.23, 5.744], [5.738, 3.947, 9.008], [8.402, 7.643, 15.007], [0.203, 6.142, 17.959], [6.992, 2.14, 11.086], [7.649, 6.736, 10.973], [1.685, 7.072, 7.845], [0.053, 6.23, 6.107], [9.991, 10.393, 6.234], [1.025, 9.971, 6.459], [4.229, 4.168, 9.758], [6.66, 10.376, 8.695], [6.28, 5.552, 6.531], [3.852, 8.416, 7.499], [5.303, 1.534, 5.443], [3.381, 3.003, 6.291], [5.571, 2.79, 7.869], [1.128, 8.597, 5.631], [6.854, 8.055, 15.372], [5.718, 0.02, 5.89], [2.946, 6.941, 5.54], [1.59, 5.049, 20.013], [4.457, 2.137, 17.231], [6.512, 9.158, 21.864], [1.131, 0.877, 15.698], [0.529, 10.36, 19.622], [6.509, 3.912, 21.865], [2.078, 7.964, 19.381], [8.262, 3.586, 23.676], [8.261, 8.837, 23.677], [4.759, 5.026, 22.158], [0.224, 3.671, 16.419], [3.318, 0.435, 17.93], [9.485, 1.565, 19.66], [10.01, 9.16, 21.86], [1.268, 1.143, 23.623], [8.26, 10.274, 22.15], [8.774, 5.934, 17.935], [3.234, 6.168, 19.595], [0.627, 9.552, 15.06], [10.013, 1.185, 21.669], [4.762, 1.143, 23.623], [3.008, 3.913, 21.866], [6.399, 9.092, 18.501], [8.098, 4.029, 17.265], [4.762, 10.273, 22.151], [2.854, 5.561, 17.721], [1.259, 3.583, 23.683], [8.261, 10.446, 20.018], [0.295, 3.383, 13.171], [6.511, 6.436, 21.674], [3.01, 7.689, 23.255], [4.678, 7.639, 19.796], [3.01, 2.436, 23.25], [1.266, 4.305, 18.156], [10.011, 2.439, 23.251], [2.137, 4.752, 14.583], [6.659, 7.342, 19.598], [1.256, 8.836, 23.677], [1.26, 5.024, 22.158], [0.174, 8.484, 18.909], [5.492, 3.907, 17.088], [3.013, 1.19, 21.663], [0.716, 9.257, 17.255], [3.645, 9.208, 18.924], [4.756, 3.584, 23.679], [5.697, 9.332, 16.492], [6.449, 0.659, 19.335], [10.014, 3.908, 21.864], [8.254, 1.146, 23.621], [1.953, 8.208, 14.822], [1.267, 6.396, 23.627], [1.259, 10.276, 22.15], [7.937, 5.297, 19.788], [3.015, 6.439, 21.671], [3.009, 9.164, 21.868], [10.01, 6.435, 21.674], [8.262, 6.395, 23.629], [9.346, 1.441, 17.44], [6.405, 4.013, 18.948], [6.509, 1.186, 21.665], [4.762, 8.833, 23.677], [6.512, 7.687, 23.255], [4.63, 6.486, 15.181], [6.552, 6.245, 17.912], [10.011, 7.692, 23.253], [4.901, 5.029, 19.974], [4.156, 2.119, 15.237], [6.509, 2.438, 23.248], [8.262, 5.025, 22.156], [4.761, 6.393, 23.633], [2.536, 2.868, 17.317], [4.793, 10.35, 20.106], [5.28, 7.857, 13.608], [6.015, 0.725, 17.205], [8.725, 7.739, 18.92], [6.472, 5.954, 13.411], [1.276, 0.939, 17.792], [4.504, 0.996, 13.456], [0.553, 2.658, 19.114], [9.168, 2.872, 16.42], [4.07, 8.415, 17.142], [1.543, 0.663, 12.273], [2.73, 6.591, 15.804], [0.367, 10.36, 13.208], [5.848, 1.889, 12.163], [5.248, 2.355, 19.14], [1.475, 3.622, 9.882], [2.047, 2.659, 15.166], [4.973, 9.799, 14.665], [9.324, 8.843, 15.424], [6.285, 5.473, 15.822], [2.723, 4.127, 12.065], [8.487, 6.269, 15.897]]}, "structure_after_r2SCAN": {"cell_angstrom": [10.5, 10.5, 29.0], "elements": "O Si O Si O O O O O O Si O Si O O O O Si O Si O O O Si O O Si O O O O Si Si Si O O Si O Si O O O O O O O Si Si Si O Si O Si Si O Si O O O O Si O Si Si O O O O O O Si O O Hf O O O O O O O Hf O O Hf O O Hf Hf Hf Hf O O O O O Hf O O O O O Hf O Hf Hf Hf O Hf O Hf Hf O O O Hf O Hf Hf O O O O Hf O O O O O O Hf O O Hf O O Hf O O Hf Hf O O O Lu O O O Lu Lu O Ge O Ge Lu O O O O Lu O O Lu O O", "tags": "100011000101101101011011100110011111000111001110001001111000010000000100112112122211122211122211212112212121122112112112212212222112221121122211111111111111111111111", "positions_angstrom": [[8.645, 4.654, 12.577], [8.499, 0.38, 6.54], [6.005, 5.307, 8.132], [9.253, 5.872, 7.075], [2.574, 1.652, 12.959], [6.802, 3.533, 10.144], [2.183, 1.842, 8.321], [8.112, 10.235, 7.983], [0.698, 2.908, 6.4], [6.313, 8.966, 9.481], [9.8, 2.844, 7.247], [3.647, 7.357, 12.105], [1.021, 2.028, 9.427], [5.594, 0.103, 7.513], [0.876, 5.877, 12.648], [8.53, 2.254, 11.766], [1.512, 9.627, 7.989], [7.104, 8.513, 10.817], [10.091, 1.973, 8.584], [8.936, 7.096, 9.92], [2.168, 5.868, 10.262], [7.318, 10.379, 5.528], [6.897, 0.973, 9.863], [2.779, 4.366, 10.449], [6.399, 8.86, 12.157], [7.854, 5.862, 6.242], [1.434, 7.113, 6.226], [8.776, 2.619, 14.456], [3.154, 8.565, 9.802], [1.994, 0.681, 5.96], [9.397, 4.352, 7.613], [0.996, 6.505, 11.187], [9.197, 3.167, 12.958], [7.78, 5.992, 12.524], [1.2, 8.092, 11.308], [2.982, 9.931, 11.991], [5.011, 2.874, 6.325], [5.503, 6.865, 6.025], [4.252, 7.87, 6.032], [8.697, 8.634, 10.381], [7.977, 2.232, 19.244], [0.969, 0.922, 10.585], [9.069, 6.907, 8.338], [4.816, 9.271, 5.317], [10.062, 6.192, 10.536], [8.532, 7.226, 13.264], [1.553, 4.493, 13.06], [2.5, 8.381, 8.381], [2.096, 2.129, 6.716], [8.59, 2.023, 6.517], [2.802, 8.445, 11.357], [5.71, 4.23, 5.744], [5.738, 3.947, 9.008], [8.301, 7.575, 14.863], [0.461, 5.689, 17.388], [7.04, 2.127, 11.024], [7.522, 6.648, 10.876], [1.685, 7.072, 7.845], [0.053, 6.23, 6.107], [9.991, 10.393, 6.234], [1.025, 9.971, 6.459], [4.223, 4.146, 9.73], [6.66, 10.376, 8.695], [6.28, 5.552, 6.531], [3.852, 8.416, 7.499], [5.303, 1.534, 5.443], [3.381, 3.003, 6.291], [5.571, 2.79, 7.869], [1.128, 8.597, 5.631], [6.723, 7.834, 15.255], [5.718, 0.02, 5.89], [2.946, 6.941, 5.54], [1.895, 4.751, 19.655], [4.77, 1.889, 16.892], [6.866, 8.862, 21.463], [1.46, 0.599, 15.501], [1.548, 9.973, 19.543], [6.863, 3.616, 21.464], [2.084, 7.489, 19.12], [8.616, 3.289, 23.275], [8.615, 8.541, 23.276], [5.113, 4.73, 21.758], [0.492, 3.205, 16.148], [3.705, 0.0, 17.521], [9.689, 1.444, 19.315], [10.364, 8.864, 21.459], [1.622, 0.847, 23.222], [8.614, 9.978, 21.749], [9.032, 5.703, 17.623], [3.509, 5.94, 19.19], [0.536, 9.419, 14.99], [10.367, 0.889, 21.268], [5.116, 0.847, 23.222], [3.362, 3.617, 21.465], [6.688, 8.801, 18.161], [8.406, 3.786, 17.034], [5.116, 9.977, 21.75], [3.166, 5.127, 17.409], [1.613, 3.287, 23.283], [8.771, 10.135, 19.563], [0.351, 3.314, 12.984], [6.865, 6.14, 21.273], [3.364, 7.393, 22.854], [4.858, 7.474, 19.577], [3.364, 2.14, 22.85], [1.546, 3.986, 17.843], [10.365, 2.143, 22.85], [2.131, 4.618, 14.547], [6.828, 7.121, 19.289], [1.61, 8.54, 23.277], [1.614, 4.728, 21.757], [0.287, 8.36, 18.959], [5.779, 3.639, 16.756], [3.367, 0.894, 21.262], [0.623, 9.134, 17.227], [3.559, 9.034, 18.971], [5.11, 3.287, 23.278], [5.472, 9.08, 16.391], [6.759, 0.343, 18.921], [10.368, 3.612, 21.464], [8.608, 0.85, 23.22], [1.757, 8.015, 14.695], [1.621, 6.1, 23.226], [1.613, 9.98, 21.749], [8.292, 4.93, 19.464], [3.369, 6.143, 21.27], [3.363, 8.868, 21.468], [10.364, 6.139, 21.273], [8.616, 6.099, 23.228], [9.505, 1.166, 17.195], [6.693, 3.775, 18.634], [6.863, 0.89, 21.264], [5.116, 8.537, 23.276], [6.866, 7.391, 22.854], [4.52, 6.337, 15.073], [6.763, 5.949, 17.681], [10.365, 7.396, 22.852], [5.207, 4.812, 19.614], [4.373, 1.914, 14.923], [6.863, 2.142, 22.848], [8.616, 4.729, 21.755], [5.115, 6.097, 23.232], [2.838, 2.507, 17.084], [5.112, 10.081, 19.722], [5.128, 7.636, 13.489], [6.249, 0.423, 16.866], [8.984, 7.403, 18.762], [6.389, 5.781, 13.261], [1.653, 0.673, 17.575], [4.57, 0.716, 13.218], [0.868, 2.328, 18.829], [9.37, 2.59, 16.154], [3.954, 7.987, 17.209], [1.522, 0.508, 12.187], [2.623, 6.502, 15.809], [0.316, 10.277, 13.139], [5.932, 1.838, 12.118], [5.574, 2.058, 18.788], [1.478, 3.473, 10.001], [2.268, 2.452, 14.93], [4.799, 9.522, 14.557], [9.159, 8.829, 15.256], [6.266, 5.378, 15.598], [2.804, 4.163, 12.063], [8.539, 6.165, 15.656]]}, "run_times": ["melt and quench of 2 cells with the learned potential PET-MAD, 64 runs (165 atoms): 2,014 to 6,081 s each on 4 vCPUs (AMD EPYC, Intel Xeon).", "r²SCAN relaxation, 128 runs (165 atoms): 111 to 1,196 s each on 16 vCPUs (AMD EPYC, Intel Xeon).", "HSE06 single point, 4 runs (165 atoms): 721 to 975 s each on 16 vCPUs (AMD EPYC, Intel Xeon)."]}